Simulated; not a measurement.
{"formula": "Na2Mn2(C2O4)(SO3)2·2H2O", "space_group": "C2/c", "property": "altermagnetism and spin splitting", "method": {"name": "r²SCAN+U+rVV10 (U = 1.7 eV on Mn)", "program": "dft", "known_error": "Its classing of a given order agreed with a second analysis for all 137 antiferromagnets in our tests, so it is as sure as the calculated order and structure."}, "notes": ["These values belong to the calculated collinear order, which may well not be the real one, and another order would have others.", "The remaining notes are on the crystal's structure and ground state.", "In our tests on oxides of divalent Mn or Ni, the gap in r²SCAN with a U was mostly too narrow, by up to 1.8 eV.", "r²SCAN+U+rVV10 can choose the wrong magnetic order, or give one to a crystal that really has none."], "structure": {"cell": {"a": 17.078, "b": 6.262, "c": 11.387, "beta": 114.94}, "sites": [["Na", "8f", 0.0882, 0.178, 0.0984], ["Mn", "8f", 0.1852, 0.3951, 0.8632], ["H", "8f", 0.0758, 0.2384, 0.528], ["H", "8f", 0.0943, 0.163, 0.4132], ["C", "8f", 0.0007, 0.3653, 0.8186], ["S", "8f", 0.2417, 0.1295, 0.3588], ["O", "8f", 0.0574, 0.1339, 0.4579], ["O", "8f", 0.0714, 0.3622, 0.676], ["O", "8f", 0.0732, 0.3647, 0.9131], ["O", "8f", 0.159, 0.2588, 0.3328], ["O", "8f", 0.227, 0.9482, 0.7237], ["O", "8f", 0.2309, 0.074, 0.9286]], "relaxed_in": "r²SCAN+U+rVV10 (U = 1.7 eV on Mn)", "starting_structure": "a measured one from the Crystallography Open Database"}, "values": {"is_altermagnet": false, "largest_spin_moment_within_a_sphere_μB": 4.25, "best_other_order_less_best_altermagnet_meV_per_magnetic_atom": -0.6}, "ground_state": {"method": "r²SCAN+U+rVV10", "program": "dft", "energy_above_hull_meV_per_atom": 94, "magnetic_order": "antiferromagnetic"}, "notes_on_the_results": {"notes": ["In the calculated order, spins are parallel out to 3.48 Å, and opposed in half of the Mn–Mn pairs at 5.11 Å and in all at 5.34 Å. The real crystal's pattern can be another.", "It isn't an altermagnet, since a translation takes one spin's atoms to the other's, which makes the two spins' bands the same at every k-point. Of the orders that were searched, the best altermagnet lies 0.6 meV per Mn higher. That compares the best order of each sort on the structure and k-points of the search's rougher runs, and so leaves out what each gains by relaxing."]}}